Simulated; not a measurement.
{"formula": "Cs2CdP2O7", "space_group": "Pnma", "property": "band gap under pressure", "method": {"name": "r²SCAN, from cells of slightly less and more volume with the shape and atoms relaxed, at 0 K", "program": "dft", "known_error": "In our tests of r²SCAN on nine mostly stiff crystals without moments, the gap's dE/d ln V was on average 1.0 eV from the measured one and its dE/dP 7 meV per GPa, though a soft crystal's error per GPa can be many times that."}, "notes": ["The remaining notes are on the crystal's structure and ground state.", "The gap in r²SCAN is typically 20 to 30% too narrow, by our tests."], "caution": "Some of these results are doubtful; see the notes after them.", "values": {"gap_slope_with_pressure_meV_per_GPa": 112, "gap_slope_with_log_volume_eV": -3.4, "least_direct_gap_slope_with_log_volume_eV": -3.4, "hydrostatic_bulk_modulus_GPa": 30.2}, "structure": {"cell": {"a": 16.369, "b": 5.532, "c": 10.029}, "sites": [["Cs", "4c", 0.0777, 0.25, 0.1468], ["Cs", "4c", 0.3926, 0.25, 0.0331], ["Cd", "4c", 0.3094, 0.25, 0.3911], ["P", "4c", 0.0893, 0.25, 0.7659], ["P", "4c", 0.2679, 0.25, 0.7331], ["O", "4c", 0.024, 0.25, 0.6604], ["O", "4c", 0.1748, 0.25, 0.6775], ["O", "4c", 0.3204, 0.25, 0.6082], ["O", "8d", 0.0916, 0.021, 0.8502], ["O", "8d", 0.2196, 0.5219, 0.3157]], "relaxed_in": "r²SCAN", "starting_structure": "a calculated one from the Materials Project"}, "ground_state": {"method": "r²SCAN", "program": "dft", "energy_above_hull_meV_per_atom": 0, "band_gap_eV": 4.18, "magnetic_order": "none"}, "notes_on_the_results": {"notes": ["With 2% less and more volume (steps of 0.02 in ln V), and the shape and atoms relaxed, the pressure changes by +0.63 and −0.58 GPa, which is a bulk modulus of 30.2 GPa. Each 1% of volume changes a by 0.52%, b by 0.11% and c by 0.37%.", "The r²SCAN gap changes by +68 meV when squeezed and by −68 meV when stretched, so dE/d ln V is −3.40 eV and dE/dP is 112.5 meV per GPa.", "The gap stays direct, so the least direct gap has nearly the same slope.", "Its elastic constants didn't settle whether the structure is mechanically stable, and these results are for it with its symmetry kept."]}, "run_times": {"this_property": ["r²SCAN relaxation in a fixed cell, 6 runs (48 atoms, 48 k-points): from 29 s (2 steps) to 67 s (7 steps) on 16 vCPUs (AMD EPYC), summing to 5.0 min.", "r²SCAN single point with band energies, 3 runs (48 atoms, 12 k-points, bands at 48 k-points): 29 to 43 s each on 16 vCPUs (AMD EPYC), summing to 1.8 min.", "Together these used 1.8 vCPU-hours."]}}